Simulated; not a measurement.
{"formula": "Ti6CoZn", "space_group": "I4/mmm", "property": "Bader charges", "method": {"name": "r²SCAN, with Bader's analysis of an all-electron density by linearised augmented plane waves (LAPW), on the structure that was relaxed by PAW", "program": "The DFT code, after a first analysis in the DFT code", "known_error": "LAPW is used since a first analysis by PAW showed a very flat density between the atoms. There a small change of the density can create, remove or multiply the electrons outside the atoms, and the DFT code warns that even a small error or strain can change an atom's charge by over 1 e. We give no figure for LAPW's own error, and these values are for one functional, one volume and one k-mesh, and for its default basis. A larger basis can still change or remove a faint maximum."}, "notes": ["Sites are numbered by element in the order of the structure's list, and are given only where an element's atoms differ by 0.05 e or more.", "A Bader charge is not an oxidation state: in a salt it's usually smaller, and in an alloy it also counts how the atoms share the space.", "Our own script averages the atoms' charges, and gives any maximum of the density on a bond between two like atoms of a non-metal or metalloid to those atoms.", "Electrons between the atoms, as in an electride, count as an atom's unless the density has a maximum there.", "The remaining notes are on the crystal's structure and ground state.", "r²SCAN puts the magnetic metals Cr, Fe and Co too low in energy beside many of their compounds, so one that has been made can seem unstable, most of all where that element is among its competing phases.", "r²SCAN can give a metal moments that are too large, or that the real one lacks, and can choose the wrong order."], "caution": "The crystal's structure or ground state is in some doubt; see the notes after the results.", "structure": {"cell": {"a": 4.152, "c": 14.672}, "sites": [["Ti", "4e", 0, 0, 0.25], ["Ti", "8g", 0, 0.5, 0.115], ["Co", "2a", 0, 0, 0], ["Zn", "2b", 0, 0, 0.5]], "relaxed_in": "r²SCAN", "starting_structure": "a calculated one from the Alexandria database"}, "values": {"mean_charges_e": {"Ti": 0.41, "Co": -1.3, "Zn": -1.17}, "charges_of_unlike_sites_e": {"Ti1": 0.37, "Ti2": 0.43}, "mean_basin_volumes_Å3": {"Ti": 14.9, "Co": 18.7, "Zn": 18.3}}, "ground_state": {"method": "r²SCAN", "program": "dft", "energy_above_hull_meV_per_atom": 60, "magnetic_order": "antiferromagnetic", "kind_of_order_is_decided_in_this_method": false}, "notes_on_the_results": {"notes": ["LAPW finds no maxima of the density that belong to no atom, but a small change of the density could create some.", "A run by PAW on the same build, with a cutoff of 700 eV, has no electrons outside the atoms, and the same charges within 0.01 e.", "The LAPW run was spin-polarised, and its cell of 16 atoms ended with an absolute magnetisation of 4.74 μB, for the first analysis's 4.68.", "The remaining notes are on the crystal's structure and ground state.", "The magnetic order is undecided, since the lowest states are too close to rank with confidence."]}, "run_times": {"this_property": ["r²SCAN single point with Bader charges (16 atoms, 400 k-points, spin-polarised): 74 s on 16 vCPUs (AMD EPYC).", "r²SCAN all-electron LAPW single point with Bader charges (16 atoms, 400 k-points, spin-polarised): 18 min on 4 vCPUs (Intel Xeon).", "r²SCAN single point with Bader charges (16 atoms, 400 k-points, spin-polarised, 700 eV cutoff): 4.8 min on 4 vCPUs (Intel Xeon).", "Together these used 1.9 vCPU-hours."]}}